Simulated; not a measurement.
{"formula": "AlNb4Te4Se4", "space_group": "F-43m", "property": "orbital make-up of the electronic states", "method": {"name": "r²SCAN+rVV10, with Löwdin's projections of the states", "program": "our DFT code", "known_error": "In our tests on 61 crystals, our DFT code and VASP agreed within 0.05 eV on a centre and 1 point on a share nine times in ten, but another choice of orbitals often changes a share by 10 to 60% of itself, and typically moves a centre by 0.1 eV, or by 0.3 for an early metal's d and 0.7 for a metal's p."}, "notes": ["Our DFT code projects the states on free atoms' orbitals, made orthogonal by Löwdin's method, and our own script averages over energy, so counts and shares are approximate.", "A shell's centre is the mean energy of the middle 80% of its filled states, over all its element's atoms, and its marks are the means around their 10% and 90% points. Its count includes its share of the bonds, so a formally empty shell has one too.", "Energies are from the valence-band top, and states are counted down to −17 eV. A shell may have gaps between its marks, so its centre is a mean and needn't be a level. Weight in a distant band can pull a mark far out, and the centre too.", "The shares of the highest filled and the lowest empty state are means over any states that are degenerate with them. Those within 0.3 eV can differ, since a flatter band nearby can outweigh that state.", "The rest of the states lies in shells that aren't named, such as most elements' outer s, or in no orbital, as between the atoms. Most metals' empty p shells aren't projected on, so their neighbours' counts and shares take in part of that weight.", "These states are calculated without spin–orbit coupling, which would split Se 4p and Te 5p.", "The remaining notes are on the crystal's structure and ground state.", "r²SCAN+rVV10 can choose the wrong magnetic order, or give one to a crystal that really has none."], "caution": "The crystal's structure or ground state is in some doubt; see the notes after the results.", "values": {"filled_shells": {"Al 3p": {"electrons_per_atom": 1.9, "centre_eV": null, "lower_mark_eV": null, "upper_mark_eV": -1.2}, "Nb 4d": {"electrons_per_atom": 4.1, "centre_eV": -2.36, "lower_mark_eV": null, "upper_mark_eV": -0.3}, "Te 5s": {"electrons_per_atom": 1.7, "centre_eV": -11.21, "lower_mark_eV": -12.0, "upper_mark_eV": -8.6}, "Te 5p": {"electrons_per_atom": 4.4, "centre_eV": -2.68, "lower_mark_eV": -5.1, "upper_mark_eV": -1.0}, "Se 4p": {"electrons_per_atom": 4.3, "centre_eV": -3.25, "lower_mark_eV": -4.7, "upper_mark_eV": -1.5}}, "shares_within_0.3_eV_of_the_valence_band_top_percent": {"Nb 4d": 80, "Se 4p": 10, "Te 5p": 6, "Al 3p": 1, "the rest": 3}, "shares_within_0.3_eV_of_the_conduction_band_bottom_percent": {"Nb 4d": 81, "Se 4p": 9, "Te 5p": 3, "Al 3p": 1, "the rest": 4}, "shares_of_the_highest_filled_state_percent": {"Nb 4d": 74, "Te 5p": 11, "Se 4p": 9, "Al 3p": 1, "Te 5s": 1, "the rest": 5}, "shares_of_the_lowest_empty_state_percent": {"Nb 4d": 77, "Se 4p": 9, "Al 3p": 5, "Te 5p": 4, "Te 5s": 1, "the rest": 5}, "other_spins_edge_below_the_valence_band_top_eV": 0.17, "other_spins_edge_above_the_conduction_band_bottom_eV": 0.12, "top_and_bottom_have_opposite_spins": true}, "structure": {"cell": {"a": 10.976}, "sites": [["Al", "4a", 0, 0, 0], ["Nb", "16e", 0.4024, 0.4024, 0.4024], ["Te", "16e", 0.1353, 0.1353, 0.1353], ["Se", "16e", 0.63, 0.63, 0.63]], "relaxed_in": "r²SCAN+rVV10", "starting_structure": "a calculated one, made by putting other elements into a structure from the Materials Project or the Crystallography Open Database and relaxing it with the learned potential PET-OMat"}, "ground_state": {"method": "r²SCAN+rVV10", "program": "our DFT code", "energy_above_hull_meV_per_atom": 0, "magnetic_order": "ferromagnetic", "kind_of_order_is_decided_in_this_method": false}, "notes_on_the_results": {"notes": ["Part of Al 3p lies far down, among the s bands, which pull its lower mark down to −11.3 eV, and can pull its centre too, which comes out at −5.27 eV, so neither is given as a value.", "Part of Nb 4d lies far down, among the s bands, which pull its lower mark down to −6.7 eV, so that isn't given as a value.", "The remaining notes are on the crystal's structure and ground state.", "The magnetic order is undecided, since the orders that were compared may have ended in different structures or states.", "In its magnetic order, a distortion strains the crystal by up to 1.3% and shifts atoms by up to 0.10 Å, which is averaged out in the structure that is given.", "In r²SCAN+rVV10, a gap as narrow as this crystal's is often half the real one, or less."]}, "run_times": {"this_property": ["Our DFT code, r²SCAN+rVV10 single point with density of states (13 atoms, 5×5×5 k-mesh, 9×9×9 k-mesh for the density of states, spin-polarised): 1.7 min on 16 vCPUs (AMD EPYC)."]}}